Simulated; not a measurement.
{"formula": "Zn2P2Se6", "space_group": "R-3", "property": "band gap under pressure", "method": {"name": "r²SCAN+rVV10, from cells of slightly less and more volume with the shape and atoms relaxed, at 0 K", "program": "dft", "known_error": "In our tests of r²SCAN on nine mostly stiff crystals without moments, the gap's dE/d ln V was on average 1.0 eV from the measured one and its dE/dP 7 meV per GPa, though a soft crystal's error per GPa can be many times that."}, "notes": ["Its molecules, chains or layers are only weakly bound to one another, so the modulus, and any slope per GPa, is rough.", "The remaining notes are on the crystal's structure and ground state.", "The gap in r²SCAN+rVV10 is typically 20 to 30% too narrow, by our tests."], "caution": "The crystal's structure or ground state is in some doubt; see the notes after the results.", "structure": {"cell": {"a": 6.277, "c": 20.019}, "sites": [["Zn", "6c", 0, 0, 0.1675], ["P", "6c", 0, 0, 0.4445], ["Se", "18f", 0.0035, 0.3313, 0.917]], "relaxed_in": "r²SCAN+rVV10", "starting_structure": "a calculated one from the Open Quantum Materials Database"}, "values": {"gap_slope_with_pressure_meV_per_GPa": 53.5, "gap_slope_with_log_volume_eV": -1.37, "least_direct_gap_slope_with_log_volume_eV": -1.13, "hydrostatic_bulk_modulus_GPa": 25.6}, "ground_state": {"method": "r²SCAN+rVV10", "program": "dft", "energy_above_hull_meV_per_atom": 0, "band_gap_eV": 1.67, "magnetic_order": "none"}, "notes_on_the_results": {"notes": ["With 2% less and more volume (steps of 0.02 in ln V), and the shape and atoms relaxed, the pressure changes by +0.57 and −0.46 GPa, which is a bulk modulus of 25.6 GPa. Each 1% of volume changes a by 0.13% and c by 0.74%.", "The r²SCAN+rVV10 gap changes by +28 meV when squeezed and by −26 meV when stretched, so dE/d ln V is −1.37 eV and dE/dP is 53.5 meV per GPa.", "The least direct gap changes by +24 meV when squeezed and by −21 meV when stretched, so its dE/d ln V is −1.13 eV and its dE/dP is 44.0 meV per GPa.", "The remaining notes are on the crystal's structure and ground state.", "Learned potentials relaxed some other structures of this formula and put them higher, and DFT didn't calculate them, so one may still be lower."]}, "run_times": {"this_property": ["r²SCAN+rVV10 relaxation in a fixed cell, 5 runs (10 atoms, 196 k-points): from 6 s (1 step) to 16 s (5 steps) on 16 vCPUs (AMD EPYC), summing to 54 s.", "r²SCAN+rVV10 single point with band energies, 3 runs (10 atoms, 50 k-points, bands at 40 k-points): 15 s each on 4 vCPUs (AMD EPYC), summing to 45 s.", "Together these used 17 vCPU-minutes."]}}